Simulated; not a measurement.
{"formula": "BaYCuSe3", "space_group": "Cmcm", "property": "point defect", "of": {"defect": "Sm on Y's site"}, "method": {"name": "HSE06 supercell at one k-point, with the atoms held where r²SCAN+rVV10 left them after a search in PBEsol, and corrected for its size, with the 4f electrons of Sm held in the core, as many as Sm³⁺ has", "program": "VASP 6.6.1, with our DFT code for the band gap and the permittivities, and pydefect 0.10.1 for the correction", "known_error": "This sort of defect wasn't checked systematically, but donors' levels deeper than 0.1 eV were 0.3 eV from measured ones on average, and anion vacancies' 0.5 eV; any level at which the 4f shell of Sm gains or loses an electron is missing, and so is any charge that needs one."}, "notes": ["Charges from +2 to −2 were calculated, in a supercell of 60 atoms whose images lie 10.6 Å apart. There, at one mean-value k-point, away from Γ, VASP relaxed 15 defect structures with PBEsol, and then, with r²SCAN+rVV10, the best at each charge that the defect held. A relaxation stops, often at its first step in the second functional, once it is predicted to gain under 4 meV more in the first or 8 meV in the second, and that gain is counted. One that runs out of steps may have up to 50 meV left. The size correction (after Kumagai and Oba) uses a static permittivity of 12.4 to 15.9 by axis.", "VASP then ran HSE06 on one of the defect's structures and on the perfect cell, with the atoms held. Those are the states that were stable in r²SCAN or might become so, and the hybrid hasn't tested any other charge. The valence-band top is the perfect cell's highest level, moved by r²SCAN's step from its k-point to the true top, and the gap of 1.8 eV is HSE06's by our DFT code.", "The 4f electrons of Sm are held in the core, so any band edge, level or trapping that they would bring is left out.", "An electron that might trap itself beside it wasn't sought. Only the nearest neighbours are listed, so longer bonds may be left out.", "The remaining notes are on the crystal's structure and ground state.", "r²SCAN+rVV10 puts Cu's and Ag's filled d levels too high, so such a compound's gap is typically 0.6 to 1.1 eV too narrow, and can close."], "values": {"host_band_gap_eV": 1.78, "stable_charges": [0], "transition_levels": []}, "structure": {"cell": {"a": 4.148, "b": 13.908, "c": 10.591}, "sites": [["Ba", "4c", 0, 0.2538, 0.25], ["Y", "4a", 0, 0, 0], ["Cu", "4c", 0, 0.533, 0.25], ["Se", "4c", 0, 0.9321, 0.25], ["Se", "8f", 0, 0.3648, 0.5616]], "relaxed_in": "r²SCAN+rVV10", "starting_structure": "a calculated one from the Materials Project"}, "ground_state": {"method": "r²SCAN+rVV10", "program": "our DFT code", "energy_above_hull_meV_per_atom": 0, "magnetic_order": "none"}, "notes_on_the_results": {"notes": ["The defect is neutral at every Fermi level, with no level found in the gap. No positive state was found to be stable in the gap. No negative state was found to be stable in the gap.", "Counting from the valence-band top, the study from r²SCAN+rVV10's energies, in the same gap, has no level in the gap.", "At a charge of 0, it has 6 Se at 2.84 to 2.91 Å and 4 Cu at 3.39 Å, where Y had 6 Se at 2.81 to 2.87 Å and 4 Cu at 3.39 Å."]}, "run_times": {"this_property": ["Our DFT code, r²SCAN single point, 2 runs (12 atoms): 16 s (144 k-points) and 19 s (48 k-points) on 4 vCPUs (AMD EPYC).", "Our DFT code, r²SCAN single point with band energies, 2 runs (12 atoms, 48 k-points): 17 s (bands at 8 k-points) and 29 s (bands at 52 k-points) on 4 vCPUs (AMD EPYC).", "Our DFT code, HSE06 single point with band energies (12 atoms, 81 k-points, bands at 2 k-points): 4.0 min on 16 vCPUs (AMD EPYC).", "Our DFT code, r²SCAN single point with band energies (12 atoms, 96 k-points, bands at 4 k-points): 18 s on 4 vCPUs (AMD EPYC).", "Our DFT code, r²SCAN DFPT Γ-point phonons, permittivity and Born charges with their ground state (12 atoms, 96 k-points, further k-points of its own for the field's response): 79 s on 16 vCPUs (AMD EPYC).", "pydefect, finite-size charge corrections, 13 runs: 2 to 3 s each on 4 vCPUs (AMD EPYC), summing to 33 s.", "Its runs, timed or not, include those on the perfect crystal, and the semilocal search for the defect's structures."]}}